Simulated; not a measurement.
{"series": "H in place of N at the dislocations of GaN", "what_changes": "the dislocation", "about": "These values are gathered from the members' own records, and the series may have further members that aren't given here. A pair of members is compared in the methods that have both. The methods disagree on it if two put it in opposite orders, each by more than any stated margin, and it's otherwise too close to tell if one is within that margin. Signs are counted likewise. A percentage is null where the mean size is within the margin. Agreement between methods doesn't show that they're right.", "quantities": [{"quantity": "the binding energy at the best place found, with the Fermi level at mid-gap unless a note says otherwise, in eV (positive for attraction)", "methods_and_checks": ["Plane-wave PAW DFT, on periodic arrays of dislocations 1 to 4 nm apart. r²SCAN relaxed the structures, and the other methods are single points. This kind of calculation missed its small check against measurements. In Si, r²SCAN binds neutral O 44% and neutral B 90% more strongly than measured, and neutral Au 53% more weakly, though measurements average over sites. A weaker check of sites, mostly against images of nitride alloys, passed with 9 of 10: in eight cases in GaN, AlN and diamond (four from one experiment) r²SCAN puts the solute on the observed side of the core, as its size alone would, and in GaN it picks the dislocation that gathers more Al, but not the one that gathers more Mg. Binding energies in other hosts, and the charge levels, are unchecked."], "members": [{"member": "perfect basal screw dislocation (shuffle set)", "note": "Its charge is +2 at the core and +2 in the perfect crystal.", "r²SCAN": 1.76, "HSE06": 1.77, "dielectric-dependent r²SCAN hybrid": 1.89}, {"member": "threading edge (a-type) dislocation (5/7 ring)", "note": "Its charge is 0 at the core and +2 in the perfect crystal. Its Fermi level is 51% of the way up the gap.", "r²SCAN": 4.57, "HSE06": 4.33, "dielectric-dependent r²SCAN hybrid": 4.54}, {"member": "threading edge (a-type) dislocation (8 ring)", "note": "Its charge is 0 at the core and +2 in the perfect crystal. Its record lists doubts.", "r²SCAN": 3.47, "HSE06": 3.17, "dielectric-dependent r²SCAN hybrid": 3.28}, {"member": "threading screw (c-type) dislocation", "note": "Its charge is +1 at the core and +2 in the perfect crystal.", "r²SCAN": 4.52, "HSE06": 4.34, "dielectric-dependent r²SCAN hybrid": 4.62}, {"member": "threading mixed (a+c) dislocation", "note": "Its charge is +2 at the core and +2 in the perfect crystal. Its record lists doubts.", "r²SCAN": 3.03, "HSE06": 3.05, "dielectric-dependent r²SCAN hybrid": 3.11}], "agreement": {"margin": 0.03, "all methods": {"on_each_member's_sign": {"agree": 5, "disagree": 0}, "on_each_pair's_order": {"agree": 9, "disagree": 1}}, "HSE06 against r²SCAN": {"on_each_member's_sign": {"agree": 5, "disagree": 0}, "on_each_pair's_order": {"agree": 9, "disagree": 0, "too_close_to_tell": 1}, "mean_difference": -0.138, "mean_absolute_difference_as_percent_of_the_mean_size": 4.3, "mean_absolute_difference_in_changes_between_members_as_percent_of_their_mean_size": 12.5}, "dielectric-dependent r²SCAN hybrid against r²SCAN": {"on_each_member's_sign": {"agree": 5, "disagree": 0}, "on_each_pair's_order": {"agree": 9, "disagree": 1}, "mean_difference": 0.018, "mean_absolute_difference_as_percent_of_the_mean_size": 3.1, "mean_absolute_difference_in_changes_between_members_as_percent_of_their_mean_size": 10.8}}}]}